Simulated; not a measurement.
{"material": "amorphous SiO₂/largely crystalline HfO₂ with an oxide layer of 75% Y and 25% Eu", "family": "dipole layers between amorphous silica and largely crystalline hafnia", "design": {"dopant": "Y", "codopant": "Eu", "share": 25}, "added_cations_1e14_per_cm2": {"Eu": 1.81, "Y": 5.44}, "method": "Learned potentials made this structure. NEP89 quenched the two films, and PET-MAD relaxed them, and then, with every mass set to 25 u, melted the middle of the stack at 5000 K, held it at 3200 K for 4.5 ps, cooled it to 1400 K in 9 ps and then to 100 K, and relaxed it. r²SCAN in VASP at 420 eV (PAW, Γ point, dipole correction) then relaxed it for up to 12 steps, towards 0.12 eV/Å. Atoms tagged 0 stayed where the potentials put them, and those tagged 2 moved as one body. A threshold shift is the vacuum step of a blank, which is the same stack with a layer of HfO₂, less this stack's. The learned potential is poor for open 4f shells, so it melted Y in place of Eu, and only the DFT relaxation tells the two apart. There Eu is trivalent, with its 4f electrons held in the core, so their levels are left out of the gap. Our DFT code has no PAW file of Eu, Gd or Yb with 4f in the core, so VASP calculated these cells. The undoped ones are our DFT code's.", "check_against_measurements": "This method missed its check: for six elements, differences between mean shifts were 0.32 V off, where 0.25 was allowed and predicting no change gives 0.44. That supports a large change's direction, and not its size. The other quantities are unchecked. No measured shift was compared for Eu. Measured with Y alone, in other stacks: −0.14 V for 0.1 nm of its oxide, and −0.22 V for 0.7 nm (Zheng et al., IEEE Transactions on Electron Devices, 2022).", "limits": "There is no silicon channel, gate metal or fixed charge, and the layer was put at the interface by hand. The potentials have no explicit long-range electrostatics. PET-MAD's energies favour large dipoles more than r²SCAN's do, so it probably exaggerates differences between layers. The slab's free faces can set its gap. The melt's height is fixed by an assumed volume for each oxide, which the added thickness mostly repeats.", "note": "This is one small glass. Its step scatters from glass to glass by 0.6 to 1.2 V, depending on the layer, so only the mean of many is a prediction. A state's shares are of its weight inside VASP's PAW spheres, and another division would give other shares.", "zero_of_the_shifts": "The blank only adds HfO₂ to HfO₂, which should shift nothing, yet its vacuum step lies 0.26 ± 0.05 V from that of the stack with no layer, for an unknown cause. So the zero of these shifts is unsure by about that much, and those from the blank were mostly more negative than the measured ones.", "threshold_shift_of_all_cells_V": {"mean": -0.601, "standard_error": 0.073, "cells": 128, "mean_from_the_stack_with_no_layer": -0.336}, "r2SCAN": {"vacuum_step_hafnia_less_silica_eV": -1.545, "slab_gap_eV": 3.658, "highest_filled_state_shares": {"O": 0.97, "Si": 0.01, "Hf": 0.0, "Y": 0.0, "Eu": 0.02}, "lowest_empty_state_shares": {"O": 0.14, "Si": 0.0, "Hf": 0.86, "Y": 0.0, "Eu": 0.0}, "threshold_shift_V": -0.077, "largest_force_left_eV_per_angstrom": 0.113, "dopants": {"Eu": {"effective_coordination_number": 5.21, "oxygen_bond_angstrom": 2.308, "share_of_its_oxygens_on_Si": 0.45, "share_of_its_oxygens_on_Hf": 0.64}, "Y": {"effective_coordination_number": 5.3, "oxygen_bond_angstrom": 2.271, "share_of_its_oxygens_on_Si": 0.46, "share_of_its_oxygens_on_Hf": 0.65}}, "Si_O_Si_bridges": 40, "oxygens_on_one_Si": 16, "O_O_bonds": 0}, "structure_from_the_learned_potentials": {"cell_angstrom": [10.5, 10.5, 29.0], "elements": "O Si O Si O O O Si Si Si Si O O O O O O O Si O O O O O O O O Si Si O O O Si Si Si Si O O O O O Si O Si Si O O Si O O O Si Si Si O O Si O O O O O O O O O O Si Si O O Si O O O O Hf O Hf O Hf O O O O O O O Hf O O O O Hf O Hf Hf Hf Hf Hf O O O O O O O O Hf Hf O O O O O O O O Hf Hf O O Hf O Hf O O Hf O Hf O Hf O O Hf O Hf O Hf Hf O Hf O O O Y Eu O Y O Eu O O Y O Y Y O O O Y O O O", "tags": "11100011011101111000110011011101001011001111000111100000000100000100000112211211111112122112122122112222121111211122211212222222211211212212112211111111111111111111", "positions_angstrom": [[8.507, 8.394, 12.473], [2.106, 3.354, 11.017], [7.204, 2.326, 10.198], [8.991, 2.382, 6.296], [5.299, 9.043, 7.195], [9.316, 6.219, 5.21], [8.181, 2.166, 15.612], [10.344, 1.88, 12.311], [4.609, 7.704, 7.778], [3.498, 5.562, 12.747], [9.6, 4.43, 16.811], [1.879, 10.133, 10.163], [9.418, 9.768, 7.557], [5.425, 0.541, 14.776], [6.826, 5.499, 9.643], [4.707, 5.978, 11.764], [4.3, 5.221, 9.46], [3.86, 3.095, 8.083], [1.38, 1.75, 6.655], [6.755, 5.609, 5.202], [0.608, 3.081, 11.52], [4.806, 7.646, 9.369], [10.026, 8.776, 5.209], [5.055, 3.831, 5.943], [8.153, 4.297, 17.694], [7.189, 6.574, 13.694], [8.08, 2.36, 7.65], [5.395, 6.341, 10.252], [9.652, 9.112, 13.37], [0.096, 7.872, 18.036], [10.437, 7.407, 7.408], [8.849, 2.456, 12.484], [5.292, 5.45, 5.876], [2.692, 6.386, 6.227], [2.62, 0.859, 9.399], [8.342, 5.941, 8.836], [6.511, 7.387, 11.147], [9.324, 5.267, 9.883], [0.071, 2.704, 6.568], [8.96, 0.892, 5.591], [1.928, 4.171, 9.635], [5.555, 9.403, 14.818], [2.882, 4.149, 12.184], [0.458, 9.814, 10.869], [9.948, 10.167, 6.059], [8.339, 5.241, 7.395], [8.464, 3.611, 5.377], [7.315, 1.666, 8.825], [0.485, 9.182, 12.379], [4.029, 8.95, 15.209], [2.453, 6.681, 13.187], [4.161, 2.634, 6.561], [5.199, 0.071, 7.71], [8.218, 5.172, 5.776], [0.951, 0.298, 6.057], [2.693, 2.35, 5.889], [10.4, 7.28, 5.777], [2.547, 5.174, 7.32], [3.906, 0.121, 8.688], [10.225, 8.806, 9.827], [8.208, 7.57, 8.676], [5.4, 6.366, 7.243], [3.919, 6.022, 5.193], [6.625, 0.3, 8.417], [1.715, 1.569, 8.218], [2.892, 1.967, 10.569], [4.995, 1.237, 6.584], [9.597, 8.398, 8.407], [3.162, 4.442, 8.648], [3.12, 7.67, 7.121], [1.366, 6.71, 5.375], [6.998, 7.782, 12.591], [8.098, 6.015, 19.756], [1.854, 9.648, 23.803], [1.855, 6.15, 23.807], [10.373, 5.086, 18.116], [3.992, 4.338, 19.72], [1.853, 2.647, 23.804], [6.721, 9.468, 18.138], [6.602, 5.989, 16.226], [4.321, 1.037, 19.679], [5.459, 6.071, 20.143], [0.221, 2.767, 20.0], [0.2, 6.266, 20.198], [5.438, 7.744, 18.18], [4.26, 4.4, 21.794], [7.978, 7.735, 17.887], [9.509, 4.405, 21.793], [3.005, 7.898, 23.379], [5.213, 9.644, 20.051], [0.136, 9.636, 20.067], [9.513, 7.898, 21.794], [2.276, 6.343, 16.511], [3.002, 0.898, 23.376], [6.78, 0.9, 21.99], [1.537, 6.316, 18.439], [0.419, 9.648, 22.274], [5.67, 6.149, 22.278], [4.215, 7.738, 19.743], [9.264, 7.766, 19.629], [9.506, 0.904, 21.791], [1.534, 4.4, 21.989], [9.546, 9.652, 23.742], [9.544, 2.652, 23.744], [6.661, 9.055, 15.995], [9.547, 6.15, 23.749], [0.084, 0.877, 18.069], [8.036, 9.487, 19.796], [1.184, 9.602, 18.206], [9.234, 4.29, 19.705], [6.784, 4.401, 21.988], [5.298, 0.674, 17.853], [2.68, 0.536, 18.483], [5.622, 3.368, 15.708], [4.256, 0.899, 21.794], [7.106, 6.149, 23.807], [4.296, 9.65, 23.751], [2.939, 2.565, 19.851], [6.181, 4.894, 14.517], [8.251, 0.9, 23.375], [1.53, 9.908, 16.213], [4.296, 6.147, 23.747], [8.256, 7.899, 23.378], [1.539, 7.899, 21.988], [3.002, 4.397, 23.378], [7.103, 2.652, 23.805], [6.786, 7.898, 21.99], [5.666, 2.651, 22.278], [7.105, 9.648, 23.804], [9.136, 0.796, 19.571], [0.589, 1.545, 13.688], [5.667, 9.648, 22.279], [8.168, 2.564, 19.602], [7.979, 0.53, 17.846], [0.417, 2.65, 22.275], [5.127, 4.533, 18.053], [8.254, 4.4, 23.377], [1.531, 0.899, 21.987], [1.541, 2.45, 18.331], [0.419, 6.15, 22.278], [5.428, 2.655, 20.109], [6.614, 6.038, 18.255], [4.261, 7.905, 21.797], [4.293, 2.649, 23.746], [2.955, 6.119, 19.915], [8.32, 7.321, 15.646], [3.576, 4.384, 16.32], [6.072, 8.901, 13.364], [6.882, 2.448, 17.384], [0.015, 3.09, 16.711], [8.023, 4.126, 11.243], [2.612, 8.268, 18.677], [2.666, 2.403, 16.539], [7.218, 1.678, 13.845], [2.395, 4.368, 18.27], [10.153, 1.141, 15.59], [3.602, 0.487, 16.259], [9.395, 5.421, 15.604], [4.229, 5.174, 14.222], [8.947, 10.439, 14.014], [1.994, 7.838, 14.927], [6.733, 3.744, 13.027], [10.176, 0.708, 11.133], [10.173, 8.202, 14.624]]}, "structure_after_r2SCAN": {"cell_angstrom": [10.5, 10.5, 29.0], "elements": "O Si O Si O O O Si Si Si Si O O O O O O O Si O O O O O O O O Si Si O O O Si Si Si Si O O O O O Si O Si Si O O Si O O O Si Si Si O O Si O O O O O O O O O O Si Si O O Si O O O O Hf O Hf O Hf O O O O O O O Hf O O O O Hf O Hf Hf Hf Hf Hf O O O O O O O O Hf Hf O O O O O O O O Hf Hf O O Hf O Hf O O Hf O Hf O Hf O O Hf O Hf O Hf Hf O Hf O O O Y Eu O Y O Eu O O Y O Y Y O O O Y O O O", "tags": "11100011011101111000110011011101001011001111000111100000000100000100000112211211111112122112122122112222121111211122211212222222211211212212112211111111111111111111", "positions_angstrom": [[8.59, 8.23, 12.272], [2.065, 3.306, 10.966], [7.461, 2.206, 10.247], [8.991, 2.382, 6.296], [5.299, 9.043, 7.195], [9.316, 6.219, 5.21], [8.15, 1.921, 15.476], [10.419, 1.764, 12.296], [4.609, 7.704, 7.778], [3.532, 5.505, 12.561], [9.49, 4.112, 16.479], [1.924, 10.052, 10.108], [9.418, 9.768, 7.557], [5.418, 0.274, 14.571], [6.86, 5.409, 9.567], [4.855, 5.866, 11.709], [4.308, 5.189, 9.449], [3.86, 3.095, 8.083], [1.38, 1.75, 6.655], [6.755, 5.609, 5.202], [0.56, 3.058, 11.503], [4.771, 7.594, 9.363], [10.026, 8.776, 5.209], [5.055, 3.831, 5.943], [8.063, 4.013, 17.402], [7.318, 6.31, 13.397], [8.08, 2.36, 7.65], [5.461, 6.266, 10.163], [9.693, 8.912, 13.232], [0.016, 7.58, 17.69], [10.437, 7.407, 7.408], [8.946, 2.314, 12.62], [5.292, 5.45, 5.876], [2.692, 6.386, 6.227], [2.61, 0.823, 9.376], [8.342, 5.941, 8.836], [6.574, 7.339, 10.943], [9.405, 5.347, 9.851], [0.071, 2.704, 6.568], [8.96, 0.892, 5.591], [1.91, 4.152, 9.609], [5.572, 9.142, 14.61], [2.91, 4.069, 12.097], [0.522, 9.739, 10.831], [9.948, 10.167, 6.059], [8.339, 5.241, 7.395], [8.464, 3.611, 5.377], [7.413, 1.603, 8.846], [0.564, 9.069, 12.319], [4.045, 8.657, 14.962], [2.453, 6.634, 12.842], [4.161, 2.634, 6.561], [5.199, 0.071, 7.71], [8.218, 5.172, 5.776], [0.951, 0.298, 6.057], [2.693, 2.35, 5.889], [10.4, 7.28, 5.777], [2.547, 5.174, 7.32], [3.906, 0.121, 8.688], [10.247, 8.761, 9.814], [8.208, 7.57, 8.676], [5.4, 6.366, 7.243], [3.919, 6.022, 5.193], [6.625, 0.3, 8.417], [1.715, 1.569, 8.218], [2.835, 1.911, 10.568], [4.995, 1.237, 6.584], [9.597, 8.398, 8.407], [3.162, 4.442, 8.648], [3.12, 7.67, 7.121], [1.366, 6.71, 5.375], [7.098, 7.601, 12.39], [8.042, 5.69, 19.46], [1.789, 9.311, 23.432], [1.79, 5.813, 23.436], [10.242, 4.881, 17.741], [3.918, 4.023, 19.371], [1.787, 2.31, 23.432], [6.649, 9.147, 17.87], [6.583, 5.736, 15.939], [4.253, 0.711, 19.334], [5.392, 5.743, 19.795], [0.178, 2.468, 19.666], [0.148, 5.932, 19.846], [5.377, 7.413, 17.85], [4.194, 4.063, 21.422], [7.907, 7.406, 17.629], [9.444, 4.068, 21.421], [2.94, 7.561, 23.008], [5.162, 9.31, 19.7], [0.082, 9.313, 19.732], [9.447, 7.56, 21.423], [2.174, 6.055, 16.195], [2.936, 0.561, 23.005], [6.715, 0.563, 21.619], [1.458, 6.009, 18.097], [0.354, 9.311, 21.903], [5.605, 5.812, 21.907], [4.144, 7.412, 19.384], [9.203, 7.441, 19.295], [9.44, 0.567, 21.42], [1.469, 4.063, 21.618], [9.48, 9.315, 23.371], [9.478, 2.315, 23.372], [6.665, 8.762, 15.775], [9.482, 5.812, 23.378], [0.01, 0.55, 17.746], [7.991, 9.15, 19.496], [1.121, 9.286, 17.89], [9.191, 3.995, 19.349], [6.719, 4.064, 21.616], [5.211, 0.345, 17.537], [2.596, 0.205, 18.204], [5.611, 3.115, 15.316], [4.19, 0.562, 21.422], [7.041, 5.812, 23.435], [4.231, 9.314, 23.38], [2.903, 2.252, 19.509], [6.13, 4.739, 14.229], [8.186, 0.563, 23.004], [1.506, 9.604, 15.917], [4.231, 5.81, 23.376], [8.19, 7.562, 23.006], [1.474, 7.562, 21.616], [2.936, 4.06, 23.006], [7.038, 2.314, 23.433], [6.721, 7.561, 21.618], [5.601, 2.314, 21.906], [7.04, 9.311, 23.433], [9.065, 0.472, 19.241], [0.762, 1.349, 13.587], [5.602, 9.311, 21.907], [8.147, 2.26, 19.265], [7.867, 0.222, 17.598], [0.351, 2.313, 21.903], [5.07, 4.204, 17.722], [8.188, 4.063, 23.006], [1.465, 0.562, 21.616], [1.482, 2.128, 18.038], [0.353, 5.814, 21.906], [5.376, 2.317, 19.744], [6.562, 5.721, 17.958], [4.196, 7.568, 21.425], [4.228, 2.312, 23.375], [2.907, 5.8, 19.546], [8.356, 7.016, 15.427], [3.484, 4.074, 15.975], [6.132, 8.647, 13.185], [6.773, 2.158, 17.146], [-0.02, 2.823, 16.491], [8.304, 4.06, 11.293], [2.531, 7.947, 18.358], [2.584, 2.068, 16.265], [7.126, 1.564, 13.698], [2.282, 4.056, 17.967], [10.132, 0.9, 15.387], [3.53, 0.183, 15.947], [9.271, 5.033, 15.217], [4.192, 5.142, 14.058], [8.98, 10.22, 13.875], [1.984, 7.624, 14.664], [6.7, 3.551, 12.799], [10.25, 0.642, 11.087], [10.168, 7.921, 14.439]]}, "run_times": ["melt and quench of 2 cells with the learned potential PET-MAD, 64 runs (164 atoms): 2,312 to 5,777 s each on 4 vCPUs (AMD EPYC, Intel Xeon).", "r²SCAN relaxation in VASP, 128 runs (164 atoms): 1,114 to 4,416 s each on 16 vCPUs (AMD EPYC, Intel Xeon).", "HSE06 single point in VASP, 4 runs (164 atoms): 1,417 to 2,151 s each on 16 vCPUs (AMD EPYC)."]}